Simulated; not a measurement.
{"property": "migration barrier of a dopant or an impurity", "host": "SrTiO3", "host_structure": "tetragonal", "guest": "F", "defect": "interstitial F", "charge": 1, "unpaired_electrons": 0, "choice_of_charge": "A rough first look in r²SCAN tried the charges +1 and −1. This one was taken as the lowest of those over part of the gap. It needn't be the stable one at a given Fermi level.", "definition": "The highest point of the lowest path that was found on which the guest can travel without end in at least one direction, counted from the defect's lowest form (a form is a relaxed local minimum), at a fixed charge and spin. As for diffusion in equilibrium, the path needn't pass through that form, though a guest that starts there has to get out of it first. The guest may take a host atom's site while that atom stays beside it (within 3.3 Å for the lowest form, unless the path has a lower one, and about 4.7 Å on the way, or 0.3 Å more in the larger cell). It leaves out the energy to form the defect, and any trapping at others.", "method": "Plane-wave PAW DFT in our DFT code, on the host's r²SCAN lattice, with the supercell fixed and all atoms free. Forms were relaxed from many starts and joined by climbing-image elastic bands, in r²SCAN at 420 eV, in 80 sites with one mean-value k-point. The search then went on from its low forms and hops in 270 sites with one mean-value k-point. In all it took 215 relaxations and 154 bands in r²SCAN. r²SCAN's barrier is from single points on the deciding structures, at 520 eV with 2×2×2 k-points. HSE06's adds to each of those the change from r²SCAN to HSE06 in the 80-site cell, where both relaxed the forms and the bands. HSE06 had no search of its own. The barrier has no spin polarisation. Single points at 420 eV, with the searches' k-points, then tested the lowest form and the highest saddle against r²SCAN's triplet and, if that lay under 2.5 eV above, against a start with opposite spins. Warnings about magnetism can come from those. A charged cell has a uniform background, and no correction, which would nearly cancel in a barrier. There is no zero-point, thermal, spin–orbit or added dispersion term.", "known_errors": "Against measured barriers of interstitials, r²SCAN missed 13 in covalent semiconductors, mostly silicon, by 0.11 eV on average (at worst 0.75 too low); 5 of H, Li and He in TiO₂, SnO₂ and In₂O₃ by 0.42 eV on average (at worst 1.15 too low); and 10 loosely measured ones, most in nitrides, by 0.43 eV on average (at worst 1.15 too low). HSE06 did about as well. None was of a halogen or in HfO₂, ZrO₂ or Al₂O₃, and a measured barrier can include trapping or be along a harder direction. The search can miss a lower form or path. A second one, with other random starts and twice the effort, moved 3 of 97 barriers by over 0.1 eV. VASP, on the same structures, came within 0.02 eV of 18 r²SCAN barriers of closed-shell defects in hosts with a gap, on average, and 0.11 at worst.", "doubts": ["Some of these results are doubtful; see the notes after them."], "migration_barrier_eV": {"r2SCAN": 2.6, "HSE06": 2.56}, "r2SCAN_barrier_is_for_travel": "in all three dimensions, to within about 0.05 eV", "directions": {"about": "These are r²SCAN's as relaxed, and those by extent count from form A. Directions and planes are in the conventional cell, and stand for their equivalents, which together may span more dimensions than one path does. All but the lowest had a lighter search, and so are upper bounds.", "r2SCAN_barriers_by_extent_of_travel_eV": {"along [0 0 1]": 2.51, "in all three dimensions": 2.57}}, "path": {"about": "Structures and energies here are r²SCAN's as relaxed, before the final single points, and energies count from form A. A letter stands for all of a form's copies by symmetry, and a hop may be taken either way. Up to five of the lowest forms are listed, with those on the path. Other atoms than those named may lie well off their sites.", "forms": {"A": {"r2SCAN_energy_eV": 0.0, "is": "F 0.5 Å from a site of O, with a displaced O atom 2.3 Å from it. Nearest to the guest are 2 Ti at 2.11 to 2.18 Å, 1 O at 2.33 Å, 2 Sr at 2.46 to 2.53 Å and 2 O at 2.56 to 2.59 Å."}, "B": {"r2SCAN_energy_eV": -0.01, "is": "F 0.7 Å from a site of O, with a displaced O atom 2.3 Å from it. Nearest to the guest are 2 Ti at 2.12 to 2.18 Å, 1 O at 2.34 Å, 2 Sr at 2.47 to 2.50 Å and 2 O at 2.56 to 2.59 Å."}, "C": {"r2SCAN_energy_eV": -0.01, "is": "F 0.4 Å from a site of O, with a displaced O atom 2.3 Å from it. Nearest to the guest are 2 Ti at 2.12 to 2.18 Å, 1 O at 2.33 Å, 2 Sr at 2.47 to 2.51 Å and 2 O at 2.55 to 2.59 Å."}, "D": {"r2SCAN_energy_eV": 0.01, "is": "F 0.5 Å from a site of O, with a displaced O atom 2.4 Å from it. Nearest to the guest are 2 Ti at 2.12 to 2.18 Å, 1 O at 2.35 Å, 2 Sr at 2.48 to 2.51 Å and 2 O at 2.57 to 2.60 Å."}, "E": {"r2SCAN_energy_eV": 0.21, "is": "F 0.4 Å from a site of O, with a displaced O atom 2.8 Å from it. Nearest to the guest are 2 Ti at 2.14 to 2.15 Å and 1 Sr at 2.66 Å."}, "F": {"r2SCAN_energy_eV": 0.23, "is": "F on a site of O, with a displaced O atom 2.6 Å from it. Nearest to the guest are 2 Ti at 2.10 to 2.13 Å and 1 O at 2.62 Å."}, "G": {"r2SCAN_energy_eV": 0.24, "is": "F on a site of O, with a displaced O atom 2.7 Å from it. Nearest to the guest are 2 Ti at 2.10 to 2.14 Å."}, "H": {"r2SCAN_energy_eV": 0.26, "is": "F on a site of O, with a displaced O atom 2.7 Å from it. Nearest to the guest are 2 Ti at 2.09 to 2.15 Å."}}, "hops": [{"hop": 1, "between": ["B", "C"], "largest_moves": "F by 1.9 Å, O by 1.6 Å and O by 1.6 Å", "r2SCAN_energies_along_it_eV": [-0.01, 0.02, 0.71, 2.57, 1.42, 0.21, 0.02, 0.01, -0.01], "is_the_highest": true}, {"hop": 2, "between": ["C", "C"], "largest_moves": "O by 2.0 Å", "r2SCAN_energies_along_it_eV": [0.02, 0.03, 0.33, 1.47, 1.62, 0.06, -0.01]}, {"hop": 3, "between": ["C", "H"], "largest_moves": "O by 1.1 Å and F by 0.4 Å", "r2SCAN_energies_along_it_eV": [-0.01, 0.01, 0.41, 0.28, 0.25, 0.26]}, {"hop": 4, "between": ["H", "G"], "largest_moves": "O by 1.5 Å", "r2SCAN_energies_along_it_eV": [0.26, 0.28, 0.92, 0.27, 0.25]}, {"hop": 5, "between": ["G", "F"], "largest_moves": "O by 1.4 Å", "r2SCAN_energies_along_it_eV": [0.23, 0.26, 0.27, 0.3, 0.94, 0.28, 0.25]}, {"hop": 6, "between": ["B", "F"], "largest_moves": "O by 1.3 Å and F by 0.7 Å", "r2SCAN_energies_along_it_eV": [-0.01, 0.03, 0.05, 0.54, 0.24, 0.25]}], "a_sequence_of_hops_that_repeats": [1, 2, 3, 4, 5, 6], "at_the_highest_saddle": "Nearest to the guest are 1 Ti at 1.97 Å, 2 O at 2.04 to 2.05 Å and 2 Sr at 2.37 to 2.39 Å."}, "r2SCAN_as_relaxed_by_sites_in_the_supercell_eV": {"80": 1.99, "270": 2.52, "80, for the larger cell's form and saddle": 1.97}, "structures": {"about": "The cells are the host's r²SCAN ones. The atoms are those within 4.5 Å of the guest, in Å from it, as r²SCAN relaxed them. The saddle needn't lie beside the lowest form.", "space_group": "I4/mcm (140)", "conventional_cell_ang": [[5.518, 0.0, 0.0], [0.0, 5.518, 0.0], [0.0, 0.0, 7.827]], "supercell_ang": [[-16.554, 0.0, 0.0], [0.0, 16.554, 0.0], [8.277, -8.277, -11.741]], "lowest_form": ["F 0.00 0.00 0.00", "Ti -1.49 -1.39 -0.56", "Ti 1.47 1.56 -0.42", "O 0.72 0.81 -2.07", "Sr 1.41 -1.36 1.49", "Sr -1.44 1.48 1.47", "O -1.56 -1.39 1.47", "O 1.45 1.56 1.47", "O -0.08 -2.68 -0.48", "O -2.67 0.20 -0.51", "O -0.09 2.78 -0.47", "O 2.80 0.21 -0.49", "O -1.27 -1.17 -2.42", "Sr 1.42 -1.47 -2.53", "O -0.08 0.17 3.31", "Sr -1.56 1.50 -2.53", "O 1.65 1.79 -2.55", "O 2.68 -2.58 -0.54", "Ti -1.41 -1.33 3.34", "O -2.86 -2.57 -0.64", "Ti 1.36 1.43 3.41", "O 2.67 3.00 -0.44", "O -2.86 2.95 -0.56", "O 0.04 -2.59 3.39", "Ti 1.36 -4.09 -0.53", "O 2.67 0.05 3.44", "Ti 4.12 -1.32 -0.54", "Ti -4.17 1.44 -0.53", "Ti -1.39 4.19 -0.55", "O -2.84 0.05 3.44", "O 0.04 2.93 3.39", "O 1.42 -4.01 1.46"], "highest_saddle": ["F 0.00 0.00 0.00", "Ti -0.03 -1.97 -0.05", "O 1.93 -0.67 0.00", "O -1.93 -0.67 -0.02", "Sr -0.03 1.05 2.12", "Sr -0.03 1.04 -2.15", "O 0.01 -1.64 -2.01", "O -0.03 -1.89 1.83", "O 1.37 2.32 -0.14", "O -1.41 2.32 -0.18", "Ti 2.77 1.05 0.00", "Ti -2.82 1.04 0.00", "O 1.30 -3.27 -0.17", "O -1.35 -3.25 -0.20", "O -2.76 1.13 1.89", "O 2.73 0.91 -2.06", "O 2.79 1.13 1.89", "O -2.81 0.91 -2.05", "Ti -0.03 3.72 -0.01", "Sr 2.76 -1.83 2.00", "Sr 2.76 -1.82 -2.04", "Sr -2.82 -1.82 1.98", "Sr -2.82 -1.82 -2.04", "O 1.37 -0.39 3.74", "O -1.40 -0.41 3.77", "O -0.04 3.62 1.87", "O 4.25 -0.34 -0.02", "O -4.26 -0.35 0.01", "Ti -0.04 -1.80 3.90", "O -1.40 -0.40 -4.05", "Ti -0.04 -1.81 -3.92", "O 0.01 3.80 -2.05", "O 1.35 -0.39 -4.09"]}, "notes_on_the_results": {"doubts": ["r²SCAN's barrier changed by +0.56 eV from the smaller supercell to the larger, so it may not be converged in the cell's size.", "At the highest saddle the closed shell isn't the lowest electronic state. With opposite spins free to part, and no net moment, a single point is lower in r²SCAN by 0.41 eV. In r²SCAN a state with two unpaired electrons is 0.33 eV lower than the closed shell. The barrier as calculated is the closed shell's, and so may be too high, though another hop, which wasn't tested, could limit its fall."]}, "warnings_in_any_run_including_those_set_aside": {"cutoff_below_recommended": "The cutoff of 420 eV is below the recommended 500 eV.", "changed_orbitals": "An atom's p, d or f electrons moved to other orbitals or atoms between two SCF runs.", "neb_end_point": "The last end point is at least 0.263 eV higher than another geometry on the same side of the energy maximum, so the barrier from this end point is underestimated.", "barrier_in_doubt": "The path is highest at an end point, so it has no barrier, to the accuracy of force_tolerance.", "lost_moment": "An atom or the cell lost its initial magnetic moment."}, "run_times": ["a first look at one charge, with several r²SCAN relaxations side by side, in our DFT code (81 atoms): 262 s on 16 vCPUs (AMD EPYC).", "a stretch of the search, which is many r²SCAN relaxations and elastic bands, in our DFT code, 11 runs (81 to 271 atoms): 2,540 to 9,152 s each on 16 vCPUs (AMD EPYC).", "r²SCAN single point, in our DFT code, 2 runs (81 atoms): 13 to 21 s each on 16 vCPUs (AMD EPYC).", "r²SCAN single point, at the higher cutoff and on the finer mesh, in our DFT code, 4 runs (271 atoms): 364 to 468 s each on 16 vCPUs (AMD EPYC).", "relaxations in r²SCAN and then in HSE06, in our DFT code, 2 runs (81 atoms): 93 to 100 s each on 16 vCPUs (AMD EPYC).", "elastic bands in r²SCAN and then in HSE06, with their ends' relaxations, in our DFT code, 2 runs (81 atoms): 725 to 839 s each on 16 vCPUs (AMD EPYC).", "HSE06 single point, in our DFT code (81 atoms): 55 s on 16 vCPUs (AMD EPYC).", "r²SCAN single points that test a closed shell against spin-polarised states, in our DFT code, 3 runs (81 to 271 atoms): 53 to 777 s each on 16 vCPUs (AMD EPYC)."]}